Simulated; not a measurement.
{"formula": "CsNa2CuO2", "space_group": "Pnnm", "property": "band gap", "method": {"name": "HSE06, without phonons or spin–orbit coupling, but for the values that name the coupling", "program": "dft", "known_error": "In our tests on 80 compounds of Cu or Ag, HSE06 missed the measured gap by 0.35 eV on average, and was usually too narrow."}, "notes": ["Coordinates of k are in the reciprocal axes of the conventional cell.", "The remaining notes are on the crystal's structure and ground state.", "r²SCAN binds monovalent Cu in oxides too weakly against divalent Cu and the metal, by about 0.1 eV for each Cu atom in our test against measurement. So it makes Cu₂O unstable against CuO and Cu, though the real one is stable."], "values": {"band_gap_eV": 3.31, "gap_type": "indirect", "valence_top_at": "zone-boundary point k = (0, 0.5, 0.5)", "conduction_bottom_at": "Γ", "least_direct_gap_eV": 3.42, "least_direct_gap_at": "Γ", "band_gap_with_spin_orbit_eV": 3.3}, "structure": {"cell": {"a": 5.672, "b": 9.599, "c": 4.154}, "sites": [["Cs", "2a", 0, 0, 0], ["Na", "4g", 0.49, 0.219, 0], ["Cu", "2c", 0, 0.5, 0], ["O", "4g", 0.1648, 0.6596, 0]], "relaxed_in": "r²SCAN", "starting_structure": "a calculated one from the Alexandria database"}, "ground_state": {"method": "r²SCAN", "program": "dft", "energy_above_hull_meV_per_atom": 3, "band_gap_eV": 2.12, "magnetic_order": "none"}, "notes_on_the_results": {"notes": ["The gap with spin–orbit coupling is HSE06's, less the 0.01 eV that the coupling takes from the gap in r²SCAN on this structure."]}, "run_times": {"this_property": ["HSE06 single point with band energies (12 atoms, 48 k-points, bands at 3 k-points): 19 s on 16 vCPUs (Intel Xeon).", "r²SCAN+SOC single point with band energies (12 atoms, 40 k-points, with a search for the band edges over many further k-points): 19 s on 16 vCPUs (Intel Xeon).", "Together these used 10 vCPU-minutes.", "Of these, the runs added for a study of the band edges with spin–orbit coupling (methods run: r²SCAN+SOC) used 5.1 vCPU-minutes.", "A calculation may also rest on runs that weren't added for it."]}}